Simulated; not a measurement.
{"formula": "Np2Se5", "space_group": "P4_2/nmc", "property": "surface energy and work function", "of": {"face": "(1 0 1)", "termination": "half a plane of Se, with NpSe at 0.52 Å beneath it as cut"}, "method": {"name": "r²SCAN on a slab", "program": "dft", "known_error": "In our r²SCAN tests on four faces of Fe and Ni, work functions were 0.25 to 1.0 eV too low, and Fe's mean surface energy matched measurement; other magnets' are untested."}, "notes": ["The slab was started in the crystal's magnetic order, and no other was tried at the face.", "Its f electrons can settle in other orbitals than the crystal's, which isn't checked directly. In our tests that moved a metal's surface energy by about 0.1 J/m², and made an oxide's far too high.", "The surface stress is rough: in our test on one face of a metal, it went from 0.8 to 1.9 N/m with the mesh and the thickness.", "The moments are sizes, for each element's outermost atoms, however deep those lie. Each is within a sphere whose radius is about 0.4 of its atom's shortest bond, so a change in that bond at the face changes the value by that alone.", "The cut leaves half of one plane on each side, and a face that ends in a whole plane can have very different values.", "The cut breaks 14.9 Np–Se (2.96 to 3.10 Å) and 3.0 Se–Se (2.83 Å) bonds per nm², for the two new faces together.", "The slab is bare and stoichiometric. A learned potential (PET-OMat) chose its cut and starting positions, from which r²SCAN relaxed it, with its middle held. A reconstruction may have been missed, and no other thickness was tried.", "The values leave out spin–orbit coupling.", "The remaining notes are on the crystal's structure and ground state.", "A partly filled 5f shell has several states in r²SCAN, and a calculation can end in one that is up to 0.1 eV per atom above the lowest, with another gap and another ranking of the magnetic orders.", "The ground state's moments on neptunium are the spins alone, without the orbital moments that spin–orbit coupling brings. The real moments on neptunium, and their order, may be quite different, or they may vanish.", "r²SCAN puts the filled 5f levels of neptunium too high and the empty ones too low, which can close a gap, and then makes its magnetic order unreliable.", "r²SCAN can give a metal moments that are too large, or that the real one lacks, and can choose the wrong order."], "caution": "The crystal's structure or ground state is in some doubt; see the notes after the results.", "structure": {"origin_choice": 2, "cell": {"a": 5.489, "c": 10.925}, "sites": [["Np", "4d", 0.25, 0.25, 0.1493], ["Se", "2a", 0.75, 0.25, 0.75], ["Se", "8g", 0.25, 0.508, 0.8969]], "relaxed_in": "r²SCAN", "starting_structure": "a measured one from the Crystallography Open Database", "slab": {"atoms": 42, "thickness_A": 14.7, "surface_cell": {"a": 5.49, "b": 12.23, "gamma": 90.0}}}, "values": {"surface_energy_J_per_m2": 0.55, "work_function_eV": 5.15, "tensile_surface_stress_averaged_over_directions_N_per_m": 1.5, "outer_atoms_move_out_from_slab_middle_A": {"Se": -0.01}, "moment_within_spheres_of_topmost_atoms_μB": {"Np": 3.33}, "their_moment_within_spheres_in_the_crystal_μB": {"Np": 3.48}}, "ground_state": {"method": "r²SCAN", "program": "dft", "energy_above_hull_meV_per_atom": 13, "magnetic_order": "ferromagnetic", "kind_of_order_is_decided_in_this_method": false}, "notes_on_the_results": {"notes": ["The remaining notes are on the crystal's structure and ground state.", "The magnetic order is undecided, since the states that were compared may fill their orbitals differently."]}, "run_times": {"this_property": ["The learned potential PET-OMat, first guess at the structure, which DFT may not use (14 atoms): 10 s on 4 vCPUs (AMD EPYC).", "The learned potential PET-OMat, screening and relaxations of candidate slabs, 3 runs (at most 96 atoms): from 42 s (1 face) to 2.8 min (12 faces) on 16 vCPUs (Intel Xeon), summing to 4.5 min.", "r²SCAN relaxation in a fixed cell, 2 runs (spin-polarised, cell with vacuum): 4.1 min (14 atoms, 49 k-points, 10 steps) and 41 min (42 atoms, 21 k-points, 6 steps) on 16 vCPUs (AMD EPYC).", "r²SCAN relaxation in a fixed cell (28 atoms, 28 k-points, spin-polarised, cell with vacuum, 8 steps): 1.8 h on 32 vCPUs (AMD EPYC).", "r²SCAN single point, 5 runs (spin-polarised): from 91 s (14 atoms, 600 k-points) to 40 min (42 atoms, 50 k-points, cell with vacuum) on 16 vCPUs (AMD EPYC), summing to 52 min.", "r²SCAN single point (28 atoms, 50 k-points, spin-polarised, cell with vacuum): 56 min on 32 vCPUs (Intel Xeon).", "r²SCAN relaxation in a fixed cell, with its SCF unconverged, 3 runs (spin-polarised, cell with vacuum): from 11 min (28 atoms, 28 k-points) to 2.4 h (56 atoms, 14 k-points) on 16 vCPUs, summing to 3.4 h.", "r²SCAN single point, with its SCF unconverged (28 atoms, 50 k-points, spin-polarised, cell with vacuum): 15 min on 16 vCPUs (AMD EPYC).", "r²SCAN relaxation in a fixed cell, out of memory (56 atoms, 14 k-points, spin-polarised, cell with vacuum): 5 s on 32 vCPUs (Intel Xeon).", "Together these used 173 vCPU-hours.", "These runs were for 4 cuts of its faces together."]}}